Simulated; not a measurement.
{"formula": "Tl2ErBiS4", "space_group": "P2/m", "property": "orbital make-up of the electronic states", "method": {"name": "r²SCAN+rVV10, with Löwdin's projections of the states", "program": "Our DFT code (and our DFT code for the ground state's spin–orbit coupling)", "known_error": "In our tests on 61 crystals, our DFT code and VASP agreed within 0.05 eV on a centre and 1 point on a share nine times in ten, but another choice of orbitals often changes a share by 10 to 60% of itself, and typically moves a centre by 0.1 eV, or by 0.3 for an early metal's d and 0.7 for a metal's p."}, "notes": ["Our DFT code projects the states on free atoms' orbitals, made orthogonal by Löwdin's method, and our own script averages over energy, so counts and shares are approximate.", "A shell's centre is the mean energy of the middle 80% of its filled states, over all its element's atoms, and its marks are the means around their 10% and 90% points. Its count includes its share of the bonds, so a formally empty shell has one too.", "Energies are from the valence-band top, and states are counted down to −17 eV. A shell may have gaps between its marks, so its centre is a mean and needn't be a level. Weight in a distant band can pull a mark far out, and the centre too.", "The shares of the highest filled and the lowest empty state are means over any states that are degenerate with them. Those within 0.3 eV can differ, since a flatter band nearby can outweigh that state.", "The rest of the states lies in shells that aren't named, such as most elements' outer s, or in no orbital, as between the atoms. Most metals' empty p shells aren't projected on, so their neighbours' counts and shares take in part of that weight.", "The d shell of Er is wide enough to take in part of the neighbours' states, so its weight in the filled states can be too high.", "These states are calculated without spin–orbit coupling, which would split Bi 6p and Tl 6p, and could mix or swap the make-up of the band edges.", "The remaining notes are on the crystal's structure and ground state.", "Er is calculated as trivalent, with its 4f electrons held in the core, so their moment and levels are left out. Its PAW file is pslibrary's, regenerated with an added f projector that was set by agreement with VASP.", "The ground state's two gaps alone don't show whether spin–orbit coupling has inverted the bands.", "Without spin–orbit coupling, the gap in r²SCAN+rVV10 of a compound of Pb, Bi or Po can be far wider than the real one, as it is in PbTe and Bi₂Te₃.", "With spin–orbit coupling a gap in r²SCAN+rVV10 is usually too narrow, unless the bands are inverted, so it needn't be nearer the real one than the gap without."], "structure": {"cell": {"a": 6.999, "b": 4.011, "c": 7.756, "beta": 107.25}, "sites": [["Tl", "1a", 0, 0, 0], ["Tl", "1e", 0.5, 0.5, 0], ["Er", "1f", 0, 0.5, 0.5], ["Bi", "1g", 0.5, 0, 0.5], ["S", "2m", 0.2245, 0, 0.7009], ["S", "2n", 0.2541, 0.5, 0.2929]], "relaxed_in": "r²SCAN+rVV10", "starting_structure": "a calculated one from the Alexandria database"}, "values": {"filled_shells": {"Tl 6s": {"electrons_per_atom": 1.9, "centre_eV": -4.55, "lower_mark_eV": -6.1, "upper_mark_eV": -1.1}, "Tl 6p": {"electrons_per_atom": 0.9, "centre_eV": null, "lower_mark_eV": null, "upper_mark_eV": -1.7}, "Er 5d": {"electrons_per_atom": 1.8, "centre_eV": null, "lower_mark_eV": null, "upper_mark_eV": -1.2}, "Bi 6s": {"electrons_per_atom": 2.0, "centre_eV": -10.14, "lower_mark_eV": -13.9, "upper_mark_eV": -2.5}, "Bi 6p": {"electrons_per_atom": 2.1, "centre_eV": null, "lower_mark_eV": null, "upper_mark_eV": -2.5}, "S 3p": {"electrons_per_atom": 4.7, "centre_eV": -2.55, "lower_mark_eV": -4.8, "upper_mark_eV": -1.1}}, "shares_within_0.3_eV_of_the_valence_band_top_percent": {"S 3p": 73, "Tl 6s": 20, "Er 5d": 2, "Bi 6p": 1, "Tl 6p": 1, "Bi 6s": 1, "the rest": 3}, "shares_within_0.3_eV_of_the_conduction_band_bottom_percent": {"Tl 6p": 53, "Bi 6p": 21, "S 3p": 7, "Tl 6s": 1, "Er 5d": 1, "the rest": 18}, "shares_of_the_highest_filled_state_percent": {"S 3p": 77, "Tl 6s": 20, "Bi 6p": 1, "the rest": 2}, "shares_of_the_lowest_empty_state_percent": {"Tl 6p": 55, "Bi 6p": 22, "S 3p": 5, "the rest": 18}}, "ground_state": {"method": "r²SCAN+rVV10", "program": "Our DFT code, and our DFT code for spin–orbit coupling", "energy_above_hull_meV_per_atom": 1, "magnetic_order_without_4f_moments": "none"}, "notes_on_the_results": {"notes": ["Part of Tl 6p lies far down, among the s bands, which pull its lower mark down to −12.8 eV, and can pull its centre too, which comes out at −5.06 eV, so neither is given as a value.", "Part of Er 5d lies far down, among the s bands, which pull its lower mark down to −12.5 eV, and can pull its centre too, which comes out at −4.13 eV, so neither is given as a value.", "Part of Bi 6p lies far down, among the s bands, which pull its lower mark down to −12.3 eV, and can pull its centre too, which comes out at −4.71 eV, so neither is given as a value.", "The remaining notes are on the crystal's structure and ground state.", "The earlier builds can't add it with PAW files that hold 4f electrons in the core. The two runs' gaps are 0.51 eV with the coupling and 0.94 eV without it. The gap with the coupling is given as it stands, so its difference from the ground state's own gap includes the change of PAW data."]}, "run_times": {"this_property": ["Our DFT code, r²SCAN+rVV10 single point with density of states (8 atoms, 96 k-points, 1,008-point k-mesh for the density of states): 29 s on 16 vCPUs (Intel Xeon)."]}}